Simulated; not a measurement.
{"formula": "Tl2O3", "space_group": "R-3c", "property": "relaxed structure and formation energy", "method": {"name": "r²SCAN", "program": "our DFT code", "known_error": "On oxides and halides in our tests, it missed measured formation enthalpies by 0.07 eV per atom and volumes by 1% on average. Its competing phases and elements may have used any of our builds. Put on one zero, their energies agreed within 0.13 meV per atom in nine of ten, but about one magnetic run in fifty ended in another state."}, "notes": ["A learned potential took the relaxation's first steps, and DFT finished it. No distortion of lower symmetry was looked for, except any that an order of spins or orbitals brings, so the crystal may be unstable against one.", "The values with spin–orbit coupling rest on a further run, with no atom moved. All the others leave it out. In our tests on six compounds, our DFT code and VASP differed by 0.01 eV per atom on average in the coupling's effect on the formation energy.", "The hull is built from a list of measured and predicted phases of these elements, in the same method. Most of those were relaxed by a learned potential and then loosely by DFT, which in a few left the potential's cell as it was.", "Without spin–orbit coupling, which lowers free atoms of Tl, Pb, Bi and Po, the cohesive energy is too high.", "The formation energy is relative to hcp Tl and O₂ molecules."], "caution": "Some of these results are doubtful; see the notes after them.", "structure": {"cell": {"a": 5.782, "c": 14.912}, "sites": [["Tl", "12c", 0, 0, 0.1384], ["O", "18e", 0.2927, 0, 0.25]], "relaxed_in": "r²SCAN", "before_relaxation": {"source": "a calculated one from the Materials Cloud three-dimensional crystals database, as copied in the data set Massive Atomic Diversity", "space_group": "R-3c", "cell": {"a": 5.773, "c": 14.929}, "sites": [["Tl", "12c", 0, 0, 0.1384], ["O", "18e", 0.2918, 0, 0.25]]}}, "values": {"formation_energy_eV_per_atom": -0.76, "energy_above_hull_meV_per_atom": 23, "cohesive_energy_eV_per_atom": 3.3, "band_gap_eV": 0.0, "states_at_fermi_level_per_eV_per_atom": null, "unenhanced_sommerfeld_coefficient_mJ_per_K2_per_mol_of_atoms": null, "density_g_per_cm3": 10.54, "volume_Å3_per_atom": 14.39, "magnetic_order": "none", "formation_energy_with_spin_orbit_eV_per_atom": -0.722, "band_gap_with_spin_orbit_eV": 0.0, "states_at_fermi_level_with_spin_orbit_per_eV_per_atom": null, "dimensions_of_bonding": 3, "is_polar": false, "nearest_neighbours_Å": {"Tl–O": 2.21}, "neighbours": {"Tl": "6 O (3 at 2.21 and 3 at 2.37 Å) [TlO₆ octahedron, angles 76 to 107°]", "O": "4 Tl (2 at 2.21 and 2 at 2.37 Å)"}, "shortest_distances_of_other_pairs_Å": {"Tl–Tl": 3.33}, "lowest_mixture_of_other_formulas": [{"formula": "TlO", "space_group": "Aem2", "share_of_atoms": 0.8, "formation_energy_eV_per_atom": -0.678, "structure_is_from": "the Materials Project"}, {"formula": "O2", "space_group": "C2/m", "share_of_atoms": 0.2, "formation_energy_eV_per_atom": -0.028, "structure_is_from": "the Materials Project"}], "energy_above_that_mixture_meV_per_atom": -212}, "measured": ["Measured on Tl2O3 (avicennite, Ia-3): band gap 1.6 eV.", "Measured on Tl2O3 (Ia-3): cohesive energy 3.12 eV per atom (heats of formation).", "Measured on Tl2O3 (Ia-3): density 10.19 g/cm³ (black oxide).", "Measured on Tl2O3 (cubic, Ia-3): density 10.2 g/cm³ (298 K).", "Measured on Tl2O3 (amorphous): density 9.65 g/cm³ (294 K).", "Measured on Tl2O3 (Mn2O3 type (D5_3), Ia-3): formation enthalpy -394.6 kJ/mol (298 K).", "Measured on Tl2O3 (Mn2O3 type (D5_3), Ia-3): formation enthalpy -394.6 kJ/mol, or -0.818 eV/atom (298 K).", "Measured on Tl2O3 (Ia-3): formation enthalpy -394.6 kJ/mol, or -0.818 eV/atom (298.15 K).", "Measured on Tl2O3 (Ia-3): optical gap 1.6 eV.", "Measured on Tl2O3 (Ia-3): volume 14.61 Å³/atom (diffraction).", "Measured on Tl2O3 (Ia-3): volume 14.65 Å³/atom (diffraction)."], "notes_on_the_results": {"notes": ["Through its 6 O, Tl shares a face with 1 Tl, edges with 3 Tl, and corners with 9 Tl (Tl–O–Tl 114 to 130°).", "The crystal lies 23 meV per atom above another structure of this formula, a measured one (COD 1535188) in space group Ia-3. That structure has a formation energy of −0.783 eV per atom and 14.9 Å³ per atom, and is listed with 40 atoms in its primitive cell. On its own mesh of k-points, that structure's gap is zero in r²SCAN.", "The relaxed crystal is itself among the listed phases, one built by analogy with a form of In₂O₃.", "No moments survive from a start with parallel spins.", "Any gap is under 0.05 eV, as the valence and conduction bands touch or nearly do.", "With spin–orbit coupling it has no gap, as the valence and conduction bands touch. Without it there is none, as they overlap by at least 0.02 eV.", "Its bands, in r²SCAN, touch or overlap only slightly, and that functional can close a real gap.", "No value is given for the states at the Fermi level or the Sommerfeld coefficient, since the states vary too steeply with energy there for an average to describe them."]}, "run_times": {"relaxation_and_ground_state": ["Our DFT code, r²SCAN single point, 4 runs (10 atoms): from 5 s (5×5×5 k-mesh, spin-polarised, light settings) to 13 s (9×9×9 k-mesh) on 4 vCPUs (Intel Xeon 6975P-C), summing to 31 s.", "Our DFT code, r²SCAN relaxation (10 atoms, 320 k-points, 4 steps): 15 s on 4 vCPUs (Intel Xeon Platinum 8375C).", "Our DFT code, r²SCAN single point with band energies, 4 runs (10 atoms, 7×7×7 k-mesh): from 5 s (bands at 8 k-points) to 38 s (bands at 581 k-points) on 4 vCPUs (Intel Xeon), summing to 64 s.", "Our DFT code, r²SCAN single point with density of states (10 atoms, 5×5×5 k-mesh, 10×10×10 k-mesh for the density of states): 14 s on 4 vCPUs (Intel Xeon Platinum 8375C).", "Our DFT code, r²SCAN+SOC single point with density of states (10 atoms, 5×5×5 k-mesh, 10×10×10 k-mesh for the density of states): 20 s on 16 vCPUs (AMD EPYC).", "Our DFT code, r²SCAN+SOC single point with band energies (10 atoms, 5×5×5 k-mesh, bands at 9 k-points): 7 s on 4 vCPUs (AMD EPYC 9R45).", "Together these used 14 vCPU-minutes."]}}